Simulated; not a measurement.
{"title": "Be in place of Ga, by its depth in GaAs(110)", "sort": "surface segregation", "process": "epitaxy on GaAs from the vapour, or its doping, pretreatment or contamination", "equation": "Be (deep) + Ga (shallow) → Be (shallow) + Ga (deep)", "surface": "GaAs(110): unreconstructed, and the face of cleavage rather than the usual one of growth. It is clean.", "series": [{"series": "surface segregation, as the dopant changes (its sublattice: cation sites; crystal: GaAs; face: (110); cover: none)", "what_changes": "the dopant", "here": "Be"}, {"series": "surface segregation, as the face changes (dopant: Be; its sublattice: cation sites; crystal: GaAs; cover: none)", "what_changes": "the face", "here": "(110)"}, {"series": "surface segregation, as the crystal changes (dopant: Be; its sublattice: cation sites; face: (110); cover: none)", "what_changes": "the crystal", "here": "GaAs"}], "method": {"slab": "The slab has 9 atomic layers, and was built at the bulk's r²SCAN+rVV10 lattice constants. Its lowest layer is held, as is the underside's ending of H. The top's reconstruction and cover were chosen, and weren't tested against others. The dopant was relaxed from the lattice's sites. No other form, such as an interstitial, was searched for. For this record DFT relaxed all but the 24 held atoms of the slab's 120 (BeGa₅₃As₅₄H₁₂), in a periodic cell of 11.98 by 11.30 Å at 90° (1.35 nm²) that is 30 Å high.", "dft": "Plane-wave PAW DFT in our DFT code, with a cutoff of 510 eV (around which the plane waves fade out), a 2×2 mesh of k-points shifted from Γ by 0.5 and 0.5 of a step, Gaussian smearing of 0.02 eV and a dipole correction. Structures were converged on r²SCAN+rVV10's own forces, to 0.03 eV/Å unless a doubt says otherwise, by our optimiser, in which a learned potential only chooses the next point. Each energy is then a single point with a search for lower electronic states, magnetic ones included. The values in HSE06-D3(BJ), rev-vdW-DF2 and RPBE are such single points on r²SCAN+rVV10's structures, and not those methods' own minima or saddles. RPBE has no dispersion term, so can put a state that dispersion binds, as it does a large adsorbed molecule, far too high.", "search": "Each slab was relaxed by DFT from the built lattice, with no search for rebuilt forms, so a lower form may exist."}, "known_errors": ["This sort of step missed our check against measurements. Against 6 measured segregation enthalpies on Si(001) and Ge(001), r²SCAN+rVV10 was off by 0.29 eV on average (53% of their mean size), and too low in 4. On the same structures the error was 0.30 eV (53%) in HSE06-D3(BJ), 0.26 eV (47%) in rev-vdW-DF2, 0.28 eV (51%) in RPBE. Of 9 differences over 0.3 eV between those cases, r²SCAN+rVV10 had the right sign in 8, and was off by 0.39 eV (72%) on average. The references are all one laboratory's, from growth that may not have reached equilibrium, and no compound was checked.", "On our structures, mostly of non-metals, VASP's single points repeated 133 of r²SCAN+rVV10's barriers to 0.008 eV on average (1% of their mean size), and 159 reaction energies to 0.012 eV (1%). A finer k-mesh moved such values by under 0.01 eV on average (under 1%), and by 0.17 eV at most.", "Segregation energies can depend more on the k-mesh than that average, where the dopant gives a carrier. A dopant can also give its carrier to the surface's own states, and its energy then needn't have levelled off by the deep reference's layer.", "Energies are electronic ones, extrapolated to no smearing, with no zero-point, thermal or entropy terms and no spin–orbit coupling. They hold for this slab and coverage, and the slab's size wasn't varied for this case."], "values": [{"quantity": "segregation energy to the top atomic layer", "definition": "The neutral slab's energy with the Be atom there, less that with it in the sixth atomic layer, so it's negative where the shallower site is favoured. There is one Be atom to 135 Å² of the face, so neither state is the dilute bulk's.", "eV": {"r²SCAN+rVV10": 0.15, "HSE06-D3(BJ)": 0.01, "rev-vdW-DF2": 0.43, "RPBE": 0.44}, "agreement": "The slab's 3 methods with dispersion agree on the sign, and span 0.42 eV, or 280% of r²SCAN+rVV10's value. RPBE, without dispersion, has the same sign as r²SCAN+rVV10."}, {"quantity": "segregation energy to the second atomic layer", "definition": "As for the value before, at this site.", "eV": {"r²SCAN+rVV10": 0.13, "HSE06-D3(BJ)": 0.1, "rev-vdW-DF2": 0.17, "RPBE": 0.18}, "agreement": "The slab's 3 methods with dispersion agree on the sign, and span 0.07 eV, or 54% of r²SCAN+rVV10's value. RPBE, without dispersion, has the same sign as r²SCAN+rVV10."}, {"quantity": "segregation energy to the third atomic layer", "definition": "As for the value before, at this site.", "eV": {"r²SCAN+rVV10": 0.0, "HSE06-D3(BJ)": -0.02, "rev-vdW-DF2": 0.03, "RPBE": 0.03}, "agreement": "The slab's 3 methods with dispersion lie on both sides of zero, and span 0.05 eV."}, {"quantity": "segregation energy to the fourth atomic layer", "definition": "As for the value before, at this site.", "eV": {"r²SCAN+rVV10": -0.01, "HSE06-D3(BJ)": -0.02, "rev-vdW-DF2": 0.0, "RPBE": 0.01}, "agreement": "The slab's 3 methods with dispersion span 0.02 eV."}], "notes": ["HSE06-D3(BJ)'s values are less sure, since the program warned of the state “Be in the second atomic layer”, the state “Be in the third atomic layer”, the state “Be in the fourth atomic layer” and the state “Be in the sixth atomic layer” (gap may close).", "In HSE06-D3(BJ) the atoms' moments differ much from r²SCAN+rVV10's in the state “Be in the fourth atomic layer” and the state “Be in the sixth atomic layer”."], "states": {"about": "All of these are r²SCAN+rVV10's, unless a key names another method. An atom's number is its place in the cell, and a bonded neighbour is any atom within about 1.3 times the sum of the covalent radii, which at a saddle can be a mere contact. Atoms' moments are Hirshfeld's. A slab's gap and edges are those of the whole thin slab at its k-points, surface states and underside included, so they aren't the material's own. Those points omit Γ, so they can overstate even the slab's gap, and serve only to compare states. The dipole is the whole cell's, and is positive where its positive end is on top.", "each": [{"state": "Be in the top atomic layer", "formula": "BeGa₅₃As₅₄H₁₂", "forms_relaxed_by_dft": 1, "bonded_neighbours_Å": {"Be5": "As2 2.20, As17 2.21, As3 2.26"}, "bader_charges_e": {"Be5": 1.57}, "moments_muB": {"cell": 1.0, "As3": 0.55}, "gap_eV": {"r²SCAN+rVV10": 0.38, "HSE06-D3(BJ)": 0.73}, "band_edges_from_the_vacuum_eV": {"r²SCAN+rVV10": {"highest_filled": -5.33, "lowest_empty": -4.95}, "HSE06-D3(BJ)": {"highest_filled": -5.47, "lowest_empty": -4.74}}, "dipole_e_Å": -0.14, "positions_Å": "As2 4.09 1.25 23.46; As3 7.86 1.53 23.12; Be5 5.81 2.42 22.76; As17 5.99 4.08 21.31"}, {"state": "Be in the second atomic layer", "formula": "BeGa₅₃As₅₄H₁₂", "forms_relaxed_by_dft": 1, "bonded_neighbours_Å": {"Be14": "As22 2.29, As23 2.29, As2 2.29, As26 2.32"}, "bader_charges_e": {"Be14": 1.56}, "moments_muB": {"cell": 0.64}, "gap_eV": {"r²SCAN+rVV10": 0.02, "HSE06-D3(BJ)": 0.1}, "dipole_e_Å": -0.35, "positions_Å": "As2 3.99 1.07 23.31; Be14 3.99 -0.03 21.30; As22 2.13 -1.36 21.20; As23 5.86 -1.36 21.20; As26 3.99 1.26 19.37"}, {"state": "Be in the third atomic layer", "formula": "BeGa₅₃As₅₄H₁₂", "forms_relaxed_by_dft": 1, "bonded_neighbours_Å": {"Be29": "As41 2.27, As17 2.28, As26 2.29, As27 2.30"}, "bader_charges_e": {"Be29": 1.57}, "moments_muB": {"cell": 0.34}, "gap_eV": {"r²SCAN+rVV10": 0.01, "HSE06-D3(BJ)": 0.09}, "dipole_e_Å": -0.25, "positions_Å": "As17 5.99 4.13 21.04; As26 4.12 1.43 19.24; As27 7.86 1.43 19.24; Be29 5.98 2.76 19.21; As41 5.99 4.07 17.35"}, {"state": "Be in the fourth atomic layer", "formula": "BeGa₅₃As₅₄H₁₂", "forms_relaxed_by_dft": 1, "bonded_neighbours_Å": {"Be38": "As26 2.27, As46 2.28, As50 2.29, As47 2.29"}, "bader_charges_e": {"Be38": 1.57}, "gap_eV": {"r²SCAN+rVV10": 0.0, "HSE06-D3(BJ)": 0.08}, "dipole_e_Å": -0.17, "positions_Å": "As26 3.99 1.24 19.11; Be38 3.99 -0.06 17.25; As46 2.12 -1.38 17.22; As47 5.86 -1.38 17.22; As50 3.99 1.24 15.37"}, {"state": "Be in the sixth atomic layer", "formula": "BeGa₅₃As₅₄H₁₂", "forms_relaxed_by_dft": 1, "bonded_neighbours_Å": {"Be62": "As50 2.28, As70 2.28, As74 2.29, As71 2.29"}, "bader_charges_e": {"Be62": 1.57}, "gap_eV": {"r²SCAN+rVV10": 0.0, "HSE06-D3(BJ)": 0.07}, "dipole_e_Å": -0.02, "positions_Å": "As50 3.99 1.25 15.09; Be62 3.99 -0.07 13.23; As70 2.12 -1.39 13.24; As71 5.86 -1.39 13.24; As74 3.99 1.24 11.35"}]}, "run_times": ["r²SCAN+rVV10 relaxation in our DFT code, with the learned potential PET-MAD choosing the steps, 5 runs (120 atoms): 351 to 1,485 s each on 32 vCPUs (AMD EPYC, Intel Xeon).", "r²SCAN+rVV10 single point in our DFT code, with a search for lower electronic states, 5 runs (120 atoms): 215 to 704 s each on 32 vCPUs (AMD EPYC, Intel Xeon).", "rev-vdW-DF2 single point in our DFT code, with a search for lower electronic states, 5 runs (120 atoms): 128 to 210 s each on 32 vCPUs (AMD EPYC).", "RPBE single point in our DFT code, with a search for lower electronic states, 5 runs (120 atoms): 146 to 324 s each on 32 vCPUs (AMD EPYC, Intel Xeon).", "HSE06-D3(BJ) single point in our DFT code, with a search for lower electronic states, 5 runs (120 atoms): 36 to 51 s each on one H100."]}